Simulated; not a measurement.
{"material": "amorphous SiO₂/largely crystalline HfO₂ with an oxide layer of 50% Nb and 50% Tm", "family": "dipole layers between amorphous silica and largely crystalline hafnia", "design": {"dopant": "Tm", "codopant": "Nb", "share": 50}, "added_cations_1e14_per_cm2": {"Nb": 3.63, "Tm": 3.63}, "method": "Learned potentials made this structure. NEP89 quenched the two films, and PET-MAD relaxed them, and then, with every mass set to 25 u, melted the middle of the stack at 5000 K, held it at 3200 K for 4.5 ps, cooled it to 1400 K in 9 ps and then to 100 K, and relaxed it. r²SCAN in our DFT code at 500 eV (PAW, Γ point, dipole correction) then relaxed it for up to 12 steps, towards 0.12 eV/Å. Atoms tagged 0 stayed where the potentials put them, and those tagged 2 moved as one body. The undoped stacks' and crystalline oxides' values were calculated beforehand in our DFT code, with the same PAW files. A threshold shift is the vacuum step of a blank, which is the same stack with a layer of HfO₂, less this stack's. The learned potential is poor for open 4f shells, so it melted Lu in place of Tm, and only the DFT relaxation tells the two apart. There Tm is trivalent, with its 4f electrons held in the core, so their levels are left out of the gap.", "check_against_measurements": "This method missed its check: for six elements, differences between mean shifts were 0.32 V off, where 0.25 was allowed and predicting no change gives 0.44. That supports a large change's direction, and not its size. The other quantities are unchecked. No measured shift was compared for Nb. No measured shift was compared for Tm.", "limits": "There is no silicon channel, gate metal or fixed charge, and the layer was put at the interface by hand. The potentials have no explicit long-range electrostatics. PET-MAD's energies favour large dipoles more than r²SCAN's do, so it probably exaggerates differences between layers. The slab's free faces can set its gap. The melt's height is fixed by an assumed volume for each oxide, which the added thickness mostly repeats.", "note": "This is one small glass. Its step scatters from glass to glass by 0.6 to 1.2 V, depending on the layer, so only the mean of many is a prediction. A state's shares are as our DFT code divides it among the atoms, and another division would give other shares.", "caution": "Some of these results are doubtful; see the notes after them.", "zero_of_the_shifts": "The blank only adds HfO₂ to HfO₂, which should shift nothing, yet its vacuum step lies 0.26 ± 0.05 V from that of the stack with no layer, for an unknown cause. So the zero of these shifts is unsure by about that much, and those from the blank were mostly more negative than the measured ones. This layer's mean shift is negative from the blank and positive from the stack with no layer, so the calculation doesn't show which way it moves a threshold.", "threshold_shift_of_all_cells_V": {"mean": -0.153, "standard_error": 0.073, "cells": 128, "mean_from_the_stack_with_no_layer": 0.112}, "r2SCAN": {"vacuum_step_hafnia_less_silica_eV": -1.308, "slab_gap_eV": 3.151, "highest_filled_state_shares": {"O": 0.95, "Si": 0.0, "Hf": 0.04, "Tm": 0.0, "Nb": 0.01}, "lowest_empty_state_shares": {"O": 0.33, "Si": 0.0, "Hf": 0.01, "Tm": 0.02, "Nb": 0.63}, "threshold_shift_V": -0.382, "largest_force_left_eV_per_angstrom": 0.105, "dopants": {"Nb": {"effective_coordination_number": 4.17, "oxygen_bond_angstrom": 1.884, "share_of_its_oxygens_on_Si": 0.25, "share_of_its_oxygens_on_Hf": 0.38}, "Tm": {"effective_coordination_number": 4.58, "oxygen_bond_angstrom": 2.206, "share_of_its_oxygens_on_Si": 0.47, "share_of_its_oxygens_on_Hf": 0.26}}, "Si_O_Si_bridges": 43, "oxygens_on_one_Si": 11, "O_O_bonds": 0}, "structure_from_the_learned_potentials": {"cell_angstrom": [10.5, 10.5, 29.0], "elements": "O O O O O O O O O Si O O Si Si O Si Si Si O O O O O O O Si O O O O O Si O O O O O O O O O O Si Si Si O Si O O O Si O O O Si Si O O Si Si Si O Si O Si Si O O Si O Si Si O Hf O O O O O O O Hf Hf O O O Hf Hf O Hf O O O Hf Hf O Hf O O O Hf O O O O O O Hf O O O O Hf O O Hf O Hf Hf O O O O Hf O Hf O O O O O Hf O Hf Hf O Hf Hf O Hf O Hf O O O O Tm Nb O Nb O O O O O O O O O O Nb Tm O Tm Nb Tm O O", "tags": "100100010010101110101101110110001101111000110010000000101110111110110000222121121221112121122211111112121211212221111122122112111222221221222122111111111111111111111111", "positions_angstrom": [[1.678, 10.059, 10.181], [7.977, 2.748, 6.673], [0.426, 9.484, 7.255], [6.698, 4.225, 15.132], [2.584, 2.646, 5.545], [4.185, 0.449, 6.006], [9.515, 9.741, 5.068], [1.706, 5.707, 9.744], [2.039, 4.202, 7.571], [7.746, 1.691, 7.868], [8.813, 8.414, 11.943], [6.371, 1.012, 7.411], [2.226, 0.874, 9.282], [0.568, 9.525, 5.628], [5.604, 9.34, 13.625], [5.183, 4.688, 9.305], [1.174, 5.912, 11.316], [9.56, 9.828, 8.043], [8.016, 0.558, 11.738], [1.297, 8.131, 5.131], [8.578, 6.305, 9.856], [1.306, 2.089, 9.826], [8.597, 4.931, 5.431], [3.796, 8.558, 9.882], [7.486, 1.924, 9.475], [1.526, 2.775, 11.284], [0.085, 3.268, 6.043], [9.273, 1.255, 17.982], [5.383, 5.174, 10.838], [8.351, 9.051, 7.287], [9.152, 0.88, 7.872], [5.559, 10.349, 6.664], [3.144, 2.772, 11.607], [10.112, 6.164, 11.924], [2.138, 6.81, 7.307], [3.233, 9.24, 12.323], [9.596, 9.477, 9.572], [6.15, 10.123, 10.148], [2.167, 5.797, 12.7], [9.245, 4.48, 8.015], [2.243, 1.184, 7.697], [7.773, 6.522, 7.382], [8.786, 6.889, 11.369], [5.236, 4.193, 15.78], [9.147, 3.828, 6.507], [1.614, 5.299, 5.248], [4.326, 2.21, 10.632], [8.038, 7.598, 5.045], [1.598, 0.23, 5.295], [6.657, 4.666, 8.642], [1.607, 3.85, 6.053], [4.051, 5.562, 8.565], [10.165, 6.702, 6.411], [6.602, 9.758, 5.524], [6.886, 0.974, 10.681], [1.216, 6.734, 5.972], [4.894, 7.167, 12.37], [1.861, 5.943, 15.78], [5.33, 8.919, 9.462], [2.69, 1.112, 6.128], [5.944, 6.59, 11.331], [1.47, 7.666, 11.168], [2.561, 8.806, 10.887], [3.74, 0.913, 9.851], [4.354, 8.441, 13.225], [8.066, 5.465, 8.563], [4.608, 3.199, 9.391], [0.757, 1.666, 12.244], [8.619, 6.443, 6.009], [5.19, 9.317, 7.896], [2.451, 5.576, 8.319], [8.099, 9.102, 5.675], [5.534, 4.013, 22.137], [4.065, 7.514, 23.524], [2.769, 2.267, 23.9], [4.634, 7.041, 19.334], [5.211, 9.263, 23.95], [9.77, 6.956, 18.522], [7.878, 7.417, 14.867], [8.064, 4.015, 21.947], [4.025, 2.123, 19.968], [6.651, 5.763, 22.428], [1.4, 2.266, 22.425], [1.554, 2.318, 20.323], [6.837, 2.287, 20.277], [1.884, 5.769, 20.206], [1.402, 9.265, 22.422], [0.557, 5.652, 17.644], [10.462, 2.263, 23.951], [2.835, 0.465, 19.757], [7.061, 7.462, 18.061], [2.77, 9.268, 23.897], [2.768, 5.769, 23.898], [4.064, 0.513, 23.527], [8.145, 3.866, 19.831], [3.563, 7.658, 14.45], [2.855, 3.94, 19.856], [10.129, 8.831, 15.963], [1.727, 3.885, 18.088], [4.712, 2.825, 16.59], [5.559, 9.308, 18.553], [2.814, 7.515, 21.94], [1.676, 9.272, 20.294], [5.209, 5.763, 23.95], [1.58, 0.935, 18.196], [8.019, 5.766, 23.904], [5.048, 5.527, 16.681], [5.477, 2.297, 18.565], [0.284, 4.016, 22.138], [6.852, 9.182, 20.208], [0.285, 7.516, 22.137], [10.463, 9.265, 23.95], [9.315, 7.515, 23.53], [2.432, 9.712, 15.952], [9.417, 9.414, 20.297], [5.862, 5.764, 18.476], [4.605, 4.316, 19.142], [8.704, 7.576, 16.683], [4.063, 4.013, 23.528], [8.065, 0.515, 21.945], [6.919, 3.873, 18.234], [8.021, 2.267, 23.905], [8.066, 7.514, 21.946], [0.246, 2.426, 18.746], [7.29, 5.766, 20.18], [6.652, 2.265, 22.43], [4.154, 0.545, 17.963], [9.609, 5.759, 16.186], [0.37, 1.372, 15.841], [2.814, 0.515, 21.941], [5.536, 0.515, 22.138], [9.317, 0.514, 23.529], [0.286, 0.515, 22.134], [1.4, 5.767, 22.424], [2.797, 7.637, 19.828], [5.211, 2.264, 23.955], [6.652, 9.265, 22.427], [8.28, 0.454, 19.739], [5.538, 7.514, 22.137], [9.314, 4.014, 23.531], [8.02, 9.267, 23.903], [8.421, 7.825, 19.824], [2.812, 4.015, 21.943], [10.462, 5.765, 23.952], [9.262, 3.311, 14.009], [6.129, 7.578, 10.032], [8.27, 5.257, 14.412], [2.981, 8.011, 16.232], [0.87, 4.189, 11.451], [10.439, 1.952, 14.023], [4.575, 8.4, 16.986], [6.602, 0.559, 18.444], [4.164, 4.397, 14.52], [8.598, 9.363, 17.879], [2.032, 7.294, 17.885], [1.606, 3.241, 14.437], [7.86, 0.047, 15.528], [7.398, 6.291, 12.122], [9.688, 0.26, 13.697], [5.684, 1.837, 11.404], [2.404, 4.911, 14.302], [7.678, 9.381, 13.679], [9.797, 4.265, 18.652], [9.97, 10.211, 11.419], [9.398, 10.491, 16.46], [2.738, 1.237, 16.514], [9.387, 2.201, 20.221], [4.113, 9.382, 19.881]]}, "structure_after_r2SCAN": {"cell_angstrom": [10.5, 10.5, 29.0], "elements": "O O O O O O O O O Si O O Si Si O Si Si Si O O O O O O O Si O O O O O Si O O O O O O O O O O Si Si Si O Si O O O Si O O O Si Si O O Si Si Si O Si O Si Si O O Si O Si Si O Hf O O O O O O O Hf Hf O O O Hf Hf O Hf O O O Hf Hf O Hf O O O Hf O O O O O O Hf O O O O Hf O O Hf O Hf Hf O O O O Hf O Hf O O O O O Hf O Hf Hf O Hf Hf O Hf O Hf O O O O Tm Nb O Nb O O O O O O O O O O Nb Tm O Tm Nb Tm O O", "tags": "100100010010101110101101110110001101111000110010000000101110111110110000222121121221112121122211111112121211212221111122122112111222221221222122111111111111111111111111", "positions_angstrom": [[1.629, 10.128, 10.102], [7.977, 2.748, 6.673], [0.426, 9.484, 7.255], [6.761, 4.509, 14.945], [2.584, 2.646, 5.545], [4.185, 0.449, 6.006], [9.515, 9.741, 5.068], [1.7, 5.717, 9.736], [2.039, 4.202, 7.571], [7.746, 1.691, 7.868], [8.812, 8.502, 11.926], [6.371, 1.012, 7.411], [2.22, 0.948, 9.278], [0.568, 9.525, 5.628], [5.475, 9.565, 13.5], [5.19, 4.714, 9.315], [1.125, 5.979, 11.281], [9.56, 9.828, 8.043], [7.994, 0.577, 11.707], [1.297, 8.131, 5.131], [8.575, 6.345, 9.832], [1.332, 2.196, 9.796], [8.597, 4.931, 5.431], [3.758, 8.581, 9.835], [7.473, 1.945, 9.467], [1.549, 2.862, 11.261], [0.085, 3.268, 6.043], [9.178, 1.62, 17.783], [5.37, 5.238, 10.842], [8.351, 9.051, 7.287], [9.152, 0.88, 7.872], [5.559, 10.349, 6.664], [3.161, 2.884, 11.591], [10.064, 6.236, 11.911], [2.138, 6.81, 7.307], [3.129, 9.345, 12.212], [9.586, 9.508, 9.581], [6.102, 10.16, 10.155], [2.126, 5.95, 12.636], [9.245, 4.48, 8.015], [2.243, 1.184, 7.697], [7.773, 6.522, 7.382], [8.768, 6.994, 11.319], [5.301, 4.583, 15.59], [9.147, 3.828, 6.507], [1.614, 5.299, 5.248], [4.327, 2.259, 10.644], [8.038, 7.598, 5.045], [1.598, 0.23, 5.295], [6.657, 4.666, 8.642], [1.607, 3.85, 6.053], [4.051, 5.562, 8.565], [10.165, 6.702, 6.411], [6.602, 9.758, 5.524], [6.857, 1.007, 10.666], [1.216, 6.734, 5.972], [4.871, 7.311, 12.324], [1.81, 6.176, 15.68], [5.302, 8.949, 9.455], [2.69, 1.112, 6.128], [5.914, 6.668, 11.319], [1.377, 7.74, 11.052], [2.491, 8.862, 10.789], [3.715, 0.963, 9.887], [4.274, 8.601, 13.122], [8.066, 5.465, 8.563], [4.638, 3.218, 9.393], [0.828, 1.735, 12.219], [8.619, 6.443, 6.009], [5.19, 9.317, 7.896], [2.451, 5.576, 8.319], [8.099, 9.102, 5.675], [5.428, 4.478, 21.917], [3.958, 7.979, 23.304], [2.663, 2.732, 23.679], [4.524, 7.514, 19.09], [5.105, 9.728, 23.73], [9.674, 7.346, 18.361], [7.819, 7.727, 14.716], [7.958, 4.48, 21.727], [3.93, 2.582, 19.754], [6.545, 6.228, 22.208], [1.294, 2.732, 22.204], [1.447, 2.763, 20.105], [6.742, 2.752, 20.07], [1.764, 6.221, 19.955], [1.295, 9.73, 22.202], [0.506, 6.055, 17.499], [10.356, 2.728, 23.731], [2.75, 0.92, 19.538], [6.965, 7.902, 17.845], [2.664, 9.733, 23.677], [2.662, 6.234, 23.678], [3.958, 0.978, 23.307], [8.067, 4.317, 19.617], [3.45, 7.875, 14.342], [2.754, 4.376, 19.637], [10.074, 9.186, 15.832], [1.655, 4.28, 17.874], [4.705, 3.258, 16.401], [5.454, 9.766, 18.335], [2.708, 7.98, 21.72], [1.58, 9.737, 20.069], [5.103, 6.228, 23.73], [1.533, 1.385, 17.976], [7.913, 6.231, 23.684], [5.137, 5.946, 16.442], [5.401, 2.741, 18.372], [0.178, 4.481, 21.918], [6.748, 9.64, 19.991], [0.179, 7.981, 21.917], [10.357, 9.73, 23.73], [9.209, 7.98, 23.31], [2.375, 10.181, 15.655], [9.322, 9.872, 20.132], [5.777, 6.216, 18.293], [4.493, 4.776, 18.91], [8.63, 7.932, 16.529], [3.957, 4.478, 23.308], [7.958, 0.98, 21.725], [6.847, 4.317, 18.036], [7.915, 2.732, 23.685], [7.96, 7.979, 21.726], [0.148, 2.826, 18.511], [7.18, 6.214, 19.972], [6.546, 2.73, 22.21], [4.081, 0.989, 17.754], [9.585, 6.146, 16.02], [0.254, 1.759, 15.772], [2.708, 0.98, 21.721], [5.43, 0.98, 21.918], [9.211, 0.979, 23.308], [0.18, 0.98, 21.914], [1.294, 6.232, 22.204], [2.698, 8.102, 19.618], [5.105, 2.729, 23.734], [6.546, 9.73, 22.207], [8.182, 0.898, 19.543], [5.432, 7.979, 21.917], [9.208, 4.479, 23.311], [7.914, 9.732, 23.683], [8.337, 8.297, 19.611], [2.706, 4.48, 21.723], [10.356, 6.23, 23.732], [9.363, 3.652, 13.86], [6.114, 7.618, 10.0], [8.323, 5.592, 14.238], [2.851, 8.478, 16.045], [0.845, 4.253, 11.469], [10.466, 2.241, 13.937], [4.452, 8.862, 16.764], [6.522, 1.005, 18.238], [4.227, 4.786, 14.331], [8.542, 9.732, 17.731], [1.92, 7.775, 17.67], [1.773, 3.37, 14.442], [7.677, 0.282, 15.416], [7.38, 6.405, 12.083], [9.619, 0.575, 13.728], [5.684, 1.88, 11.416], [2.428, 5.134, 14.261], [7.555, 9.636, 13.58], [9.722, 4.676, 18.446], [9.992, 10.267, 11.421], [9.278, 10.837, 16.268], [2.686, 1.72, 16.267], [9.291, 2.642, 19.995], [4.019, 9.834, 19.677]]}, "notes_on_the_results": {"known_limit": "Where our DFT code holds a lanthanide's 4f shell in the core, it uses pslibrary's PAW files with an added f projector. That projector was set by agreement with VASP, so a repeat in VASP isn't wholly independent. "}, "run_times": ["melt and quench of 2 cells with the learned potential PET-MAD, 64 runs (168 atoms): 2,195 to 6,364 s each on 4 vCPUs (AMD EPYC, Intel Xeon).", "r²SCAN relaxation in our DFT code, 128 runs (168 atoms): 156 to 834 s each on 16 vCPUs (AMD EPYC, Intel Xeon).", "HSE06 single point in our DFT code, 4 runs (168 atoms): 662 to 961 s each on 16 vCPUs (AMD EPYC)."]}